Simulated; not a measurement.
{"step": "OH* → H* + O*", "face": "Rh(100)", "about": "Part of a network of reactions for the thermal atomic layer deposition of Rh on itself. The slab was cut from the crystal at rev-vdW-DF2's lattice (a = 3.811 Å), and is 7.6 Å thick, with its lowest 60% of atoms held. In rev-vdW-DF2 its surface energy is 14% above that of the lowest face that was tried, (111). In rev-vdW-DF2's tests of this slab with Cl, CO and an adatom, a finer k-mesh than the energies' moved an energy of adsorption by up to 0.01 eV (0.6%), a wider cell (where the site was the same) by 0.007 eV (0.4%), and more held layers by 0.02 eV (1.1%), where the percentages are of those energies' mean size.", "method": "Plane-wave PAW DFT in our DFT code. rev-vdW-DF2 made the structures and vibrations, from starts that learned potentials proposed, and r²SCAN+rVV10, optB88-vdW and RPBE are single points on those structures. optB88-vdW is close kin to rev-vdW-DF2, so their agreement shows little, and RPBE has no dispersion, so it binds large fragments too weakly. A star marks what is adsorbed. Each fragment is alone in its cell on a clean face, where a film that grows is crowded and rough. Energies are electronic, with no zero-point energy unless they say so. The slab is Rh80, with its lowest 48 atoms held, in a cell of 1.16 nm² by 22.5 Å, with a dipole correction. Its k-mesh is 2×2 shifted for structures and 3×3 for energies, which are extrapolated from a Gaussian smearing of 0.2 eV. Each energy had a search for lower electronic states. rev-vdW-DF2's also tested for a magnet, and the other methods have spin only where it found one. Wavenumbers are with the slab held still, so by the reduced mass the stretch of a bond to one of its atoms is too low, by up to about half where that atom is much the lighter. Reactants and products are each at their lowest found, and apart, from runs that aren't among those timed here. Atoms count as bonded within 1.22 times the sum of their covalent radii plus 0.1 Å, and hollows of different stacking aren't told apart.", "search": "The learned potential PET-MAD began 18 scans and 40 guesses with the bonds half made, and refined the lowest, which it also tried at 24 other places. Another learned potential climbed from 32 copies of the lowest tops. DFT tried 1 of the lowest paths, and a lower one may exist. Moves between sites and conformers are taken to be faster than the step. One calculator jumped between all these structures, which is the likely cause of any warning on its trajectory's energy.", "known_errors": ["Against 15 barriers of small molecules on Ru, Rh, Ir and NiAl, derived from measurements (three are those of functionals that match molecular beams, one of them RPBE), the mean absolute error was 0.41 eV (46% of the mean size) in rev-vdW-DF2, 0.50 (55%) in r²SCAN+rVV10, 0.35 (39%) in optB88-vdW and 0.16 (18%) in RPBE. On average rev-vdW-DF2 put the 7 from the gas 0.56 eV (77%) too low, the 5 splittings on the surface 0.29 eV (31%) too low and the 3 recombinations 0.28 eV (22%) too high. In rev-vdW-DF2, 29 differences between them of over 0.2 eV (0.87 on average) were 58% off, and 86% had the right sign. So rev-vdW-DF2 missed our pass mark (0.2 eV and 25%, with differences under 50% off and 85% right in sign). RPBE met it. Trends between faces are barely tested. No measured case had a halogen, a precursor or a large ligand, or was on Mo or a silicide.", "A random 162 steps were searched again on PET-MAD alone, about three times as hard and from another seed. In rev-vdW-DF2 its top was over 0.1 eV lower (about 14% of a typical barrier) in 24, and that much higher in 11. Only 10 of the lower ones were converged saddles that lead to the products, and those were at most 0.5 eV lower.", "As a test of the program alone, VASP made r²SCAN+rVV10 single points on the same structures for 1099 steps of smaller fragments without spin. Its barriers differed from our DFT code's by a mean 0.004 eV (0.6% of their mean size), and by at most 0.03."], "outcome": "The top is a saddle that was converged on DFT's forces, with a negative curvature along its mode. DFT relaxations from its two sides gave the structures before and after it. Those could stop at 0.05 eV/Å, so either may be a shelf and no true minimum.", "top_above_the_reactants_eV": {"rev-vdW-DF2": 0.86, "r²SCAN+rVV10": 0.95, "optB88-vdW": 0.92, "RPBE": 0.95, "range": "0.09 eV, 10% of their mean size (0.09 eV without RPBE)"}, "reaction_energy_eV": {"rev-vdW-DF2": 0.03, "r²SCAN+rVV10": -0.03, "optB88-vdW": 0.06, "RPBE": 0.17, "range": "0.20 eV, of values near zero (0.09 eV without RPBE)", "signs": "too near zero to tell"}, "rates": {"about": "By transition-state theory, at kT/h over the highest in free energy of the top and the two sides, with no tunnelling, diffusion or count of equivalent paths. Where two fragments meet, a constant is per site, and is to be multiplied by both coverages. The adsorbate's atoms vibrate harmonically on a rigid slab, with imaginary modes and those under 50 cm⁻¹ raised to that, which understates the entropy of what is loosely bound.", "°C": [200, 300, 400], "forward": {"rev-vdW-DF2_zero_point_change_to_the_top_eV": -0.2, "rev-vdW-DF2_prefactor_over_the_top_at_300_°C_per_s": "4.8e+12", "log10_rate_constant_per_s": {"rev-vdW-DF2": [5.6, 6.9, 7.8], "r²SCAN+rVV10": [4.7, 6.1, 7.2], "optB88-vdW": [5.0, 6.4, 7.4], "RPBE": [4.6, 6.1, 7.1], "range": [1.0, 0.8, 0.7], "range_without_RPBE": [0.9, 0.8, 0.6]}}, "backward": {"rev-vdW-DF2_zero_point_change_to_the_top_eV": -0.05, "rev-vdW-DF2_prefactor_over_the_top_at_300_°C_per_s": "3.5e+12", "log10_rate_constant_per_s": {"rev-vdW-DF2": [4.2, 5.7, 6.7], "r²SCAN+rVV10": [2.7, 4.4, 5.6], "optB88-vdW": [3.9, 5.5, 6.5], "RPBE": [4.7, 6.1, 7.1], "range": [2.0, 1.7, 1.5], "range_without_RPBE": [1.5, 1.3, 1.1]}}}, "in_rev-vdW-DF2": {"apart": {"OH*": "O to 2 Rh", "H*": "H to 2 Rh", "O*": "O to 4 Rh"}, "along_the_path": {"before": {"eV_against_the_top_on_the_structures_mesh": -0.83, "parting_O1–H2_Å": 0.98, "bonded": "O to 2 Rh"}, "top": {"eV_against_the_top_on_the_structures_mesh": 0.0, "parting_O1–H2_Å": 1.44, "bonded": "O to 2 Rh; H to 2 Rh"}, "after": {"eV_against_the_top_on_the_structures_mesh": -0.67, "parting_O1–H2_Å": 3.04, "bonded": "O to 2 Rh; H to 2 Rh"}}, "at_the_top": {"bonds_to_the_slab_Å": {"O1–Rh(s)": [1.96, 1.96], "H2–Rh(s)": [1.9, 1.9]}, "bader_charge_e": -0.62, "bader_charges_e": {"O1": -0.74, "H2": 0.13}, "work_function_eV": {"clean": 5.37, "with_it": 5.51}, "d_band_centre_of_the_bonded_atoms_when_clean_eV": -1.69, "largest_move_of_a_slab_atom_Å": 0.11, "wavenumbers_cm-1": "1191i 249 362 497 557 829", "structure_Å": "O1 0.00 0.00 1.39; H2 -1.40 0.00 1.04; Rh(s) 0.48 -1.40 0.10; Rh(s) 0.48 1.40 0.10; Rh(s) -2.26 -1.35 0.02; Rh(s) -2.26 1.35 0.02"}}, "run_times": ["a search for a fragment's poses with the learned potential PET-MAD (82 atoms): 117 s on 16 vCPUs (AMD EPYC).", "a search for a step's saddles with the learned potential PET-MAD (82 atoms): 1,118 s on 16 vCPUs (AMD EPYC).", "rev-vdW-DF2 search for a saddle and its ends in our DFT code, with the learned potential PET-MAD choosing the steps (82 atoms): 608 s on 16 vCPUs (Intel Xeon).", "rev-vdW-DF2 relaxation of a slab in our DFT code (80 atoms): 67 s on 16 vCPUs (Intel Xeon).", "rev-vdW-DF2 single point on a slab in our DFT code, with a search for lower electronic states, 3 runs (80 to 82 atoms): 26 to 531 s each on 16 vCPUs (AMD EPYC).", "r²SCAN+rVV10 single point on a slab in our DFT code, with a search for lower electronic states, 2 runs (80 to 82 atoms): 309 to 342 s each on 16 vCPUs (Intel Xeon).", "optB88-vdW single point on a slab in our DFT code, with a search for lower electronic states, 2 runs (80 to 82 atoms): 71 to 98 s each on 16 vCPUs (Intel Xeon).", "RPBE single point on a slab in our DFT code, with a search for lower electronic states, 2 runs (80 to 82 atoms): 41 to 57 s each on 16 vCPUs (AMD EPYC, Intel Xeon).", "searches for saddles and their ends with a learned potential, and not DFT (82 atoms): 14 s on one shared H100.", "rev-vdW-DF2 force constants of an adsorbate by finite differences in our DFT code (82 atoms): 303 s on 16 vCPUs (Intel Xeon)."]}